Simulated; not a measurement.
{"property": "core-level binding energies and their shifts (XPS)", "surface": "bare Ti(0001)", "species": "EtSH (ethanethiol), after a reaction on the surface. It is split into C2H5S (bonded to the surface's Ti) and H (bonded to the surface's Ti). Within the adsorbate 1 S–H bond opened.", "structure_from": "r²SCAN+rVV10 in our DFT code relaxed it, after a search with a learned potential. That search was for the whole adsorbate and met this product on the way, so other products may lie lower, and the barrier to it wasn't calculated. In that functional it lies at -4.01 eV from the clean slab and the free adsorbate.", "series": ["Core levels of the products of the adsorption of ethyl compounds, EtX, on bare Ti(0001), changing the head group X", "Core levels of the products of the adsorption of EtSH on the close-packed faces of bare metals, changing the metal"], "slab": "The slab was cut from the bulk crystal, with 4 atomic layers. The lowest 2 are held at the bulk's places. Here its cell has 64 Ti, 2 C, S and 6 H in all, on 1.19 nm², which makes 0.84 of the added species per nm². This slab's lowest state is magnetic in r²SCAN+rVV10, and more weakly so in RPBE, which wasn't checked against a measurement.", "definition": "A binding energy is the energy that takes one electron out of that atom's core shell, with the other electrons relaxed and the nuclei held, as in the main line of an X-ray photoelectron spectrum (XPS). It counts from the Fermi level. For a shift from a gas, the clean face's work function is added. A shift is this line less the other, so that a positive one is a higher binding energy. Its initial-state part is the change in the depth of the shell's Kohn–Sham level without a hole, and its final-state part is the rest, which is negative where the hole is better screened. Satellites, multiplets and vibrations are left out.", "method": "Plane-wave PAW DFT in VASP 6.6.1, in r²SCAN, RPBE and PBEsol, all on that one structure, with a cutoff of 450 eV, real-space projectors, Gaussian smearing of 0.15 eV, a Γ-centred 3×3 mesh, and the Coulomb kernel cut off across the vacuum. The PAW files are Ti_sv, C, S_GW and H. Each energy is the difference of two self-consistent total energies, with and without the hole (ΔSCF). The hole is spherical and has no spin, and the rest of the core is frozen. The runs have no spin. The electron goes to the Fermi level. Our own classical correction, for a charge and its mirror image with the calculated dipole, takes out the repulsion of the hole's periodic images. Charges are Bader's, from critic2, and count the hole's own. They're only a rough guide to a shift, since a hole makes its atom's basin swell, and the border between two atoms of one element moves easily. So a species' gain of Bader electrons overstates what the hole draws from the slab, most of all where its atom is bonded to the surface. A bond here is a distance within about 0.4 Å of the sum of two covalent radii.", "scale": "The calculation gives only differences, so each functional is made to match one measured line of each element, which no shift depends on: S 2p3/2 at 170.2 eV in H2S gas (as given by Jolly, 1980); C 1s at 290.84 eV in CH4 gas (as given by Wang and Chong, 2025); Ti 2p3/2 at 453.8 eV from the Fermi level in titanium (as given by the X-Ray Data Booklet).", "known_errors": "Our lab check was on faces of metals, clean and with atoms or small molecules. r²SCAN missed 19 measured shifts of the substrate's own top atoms by 0.07 eV on average, or 20% of their mean size (RPBE by 0.06 eV and PBEsol by 0.06 eV), and by 0.1 at most, and had the right sign in 15 of the 15 of 0.2 eV or more. It missed 34 binding energies by 0.20 eV on average, or 0.05% (RPBE by 0.26 eV and PBEsol by 0.27 eV), and by 0.7 at most. In a change of those from one species or surface to another it missed by 0.29 eV, or 23% of the changes' mean size. That met our own marks. It had no case like this one, with such a species on this sort of substrate, so these values' errors may be larger. On the molecules by which we chose the PAW files, r²SCAN's shifts differed on average from those of all-electron PySCF, whose whole core relaxes, by 0.29 eV for S (6%; 6 molecules; 0.05 eV in the final-state part alone), 0.05 eV for C (1%; 10 molecules; 0.03 eV in the final-state part alone) and 0.09 eV for Ti (3%; 3 molecules; 0.10 eV in the final-state part alone). In tests on Al, Cu or Ru, a line moved by 0.02 eV on average and 0.07 at most with the holes twice as far apart, at the same coverage (6 holes, in PBEsol); by 0.01 eV on average and 0.02 at most with a finer k-mesh (6 holes, in PBEsol); by 0.04 eV on average and 0.14 at most with a cutoff of 600 eV and exact projectors (6 holes, in r²SCAN). At the top of a tall species the holes' distance moved one by 0.11 eV. No thicker slab of a metal was tested. No shift of a surface species from a free molecule was checked against measurements, and such a one also has the error of the face's vacuum level. The lines are for this coverage, and include the field of the species in the other cells. In three PBEsol tests outside metals, a quarter of the coverage moved a line by 0.14 to 0.37 eV, or 14 to 27% of the species' change to the vacuum level. A line also depends on its structure: bonds 0.02 Å shorter moved one molecule's Hf 4f by 0.22 eV.", "substrate": {"about": "Its own lines are of a hole in a supercell of 96 atoms of the bulk crystal, at the slab's calculated lattice. The scales' crystals have lattices of their own, so even a pure metal's line can differ a little from the one that sets its scale.", "binding_energy_eV": {"Ti 2p3/2": {"r²SCAN": 453.73, "RPBE": 453.73, "PBEsol": 453.73}}, "clean_face's_work_function_eV": {"r²SCAN": 4.56, "RPBE": 4.31, "PBEsol": 4.49}, "work_function_with_the_species_in_r²SCAN_eV": 3.93}, "lines": [{"line": "S 2p3/2", "atom": "S1", "which_is": "S in C2H5S, bonded to C, and to 4 Ti of the surface", "atoms_like_it_with_itself": 1, "bond_lengths_ang": {"C": [1.85], "surface Ti": [2.37, 2.37, 2.71, 2.76]}, "height_over_the_clean_face's_outermost_heavy_atom_ang": 1.6, "binding_energy_eV": {"r²SCAN": 162.7, "RPBE": 162.73, "PBEsol": 162.8}, "shifts": [{"from": "free EtSH's S bonded to H and C", "eV": {"r²SCAN": -1.92, "RPBE": -2.12, "PBEsol": -1.92}, "initial-state_part_in_r²SCAN_eV": 1.62, "final-state_part_in_r²SCAN_eV": -3.54}], "in_r²SCAN": {"bader_charge_without_and_with_the_hole_e": [-0.97, -0.76], "species'_gain_of_bader_electrons_with_the_hole": 0.65, "correction_for_the_hole's_images_already_included_eV": 0.0}}, {"line": "C 1s", "atom": "C2", "which_is": "C in C2H5S, bonded to 2 H, C and S", "atoms_like_it_with_itself": 1, "bond_lengths_ang": {"H": [1.09, 1.09], "C": [1.51], "S": [1.85]}, "height_over_the_clean_face's_outermost_heavy_atom_ang": 3.4, "binding_energy_eV": {"r²SCAN": 285.03, "RPBE": 285.04, "PBEsol": 285.09}, "shifts": [{"from": "free EtSH's C bonded to 2 H, C and S", "eV": {"r²SCAN": -1.95, "RPBE": -2.12, "PBEsol": -2.0}, "initial-state_part_in_r²SCAN_eV": 1.01, "final-state_part_in_r²SCAN_eV": -2.96}], "in_r²SCAN": {"bader_charge_without_and_with_the_hole_e": [-0.06, -1.06], "species'_gain_of_bader_electrons_with_the_hole": 0.76, "correction_for_the_hole's_images_already_included_eV": -0.04}}, {"line": "C 1s", "atom": "C3", "which_is": "C in C2H5S, bonded to 3 H and C", "atoms_like_it_with_itself": 1, "bond_lengths_ang": {"H": [1.09, 1.09, 1.09], "C": [1.51]}, "height_over_the_clean_face's_outermost_heavy_atom_ang": 4.0, "binding_energy_eV": {"r²SCAN": 285.26, "RPBE": 285.31, "PBEsol": 285.26}, "shifts": [{"from": "free EtSH's C bonded to 3 H and C", "eV": {"r²SCAN": -1.08, "RPBE": -1.24, "PBEsol": -1.17}, "initial-state_part_in_r²SCAN_eV": 0.88, "final-state_part_in_r²SCAN_eV": -1.96}], "in_r²SCAN": {"bader_charge_without_and_with_the_hole_e": [-0.03, -1.14], "species'_gain_of_bader_electrons_with_the_hole": 0.48, "correction_for_the_hole's_images_already_included_eV": -0.11}}, {"line": "Ti 2p3/2", "atom": "Ti4", "which_is": "surface Ti bonded to H and 9 Ti, and to S of the species", "atoms_like_it_with_itself": 1, "bond_lengths_ang": {"H": [1.93], "Ti": "2.72 to 3.39", "species S": [2.37]}, "height_over_the_clean_face's_outermost_heavy_atom_ang": -0.1, "binding_energy_eV": {"r²SCAN": 453.55, "RPBE": 453.59, "PBEsol": 453.59}, "shifts": [{"from": "the substrate's own line", "eV": {"r²SCAN": -0.17, "RPBE": -0.14, "PBEsol": -0.15}, "initial-state_part_in_r²SCAN_eV": -0.15, "final-state_part_in_r²SCAN_eV": -0.02}], "in_r²SCAN": {"bader_charge_without_and_with_the_hole_e": [0.34, -0.32], "correction_for_the_hole's_images_already_included_eV": 0.0}}, {"line": "Ti 2p3/2", "atom": "Ti5", "which_is": "surface Ti bonded to H and 9 Ti", "atoms_like_it_with_itself": 2, "bond_lengths_ang": {"H": [1.95], "Ti": "2.75 to 2.97"}, "height_over_the_clean_face's_outermost_heavy_atom_ang": 0.0, "binding_energy_eV": {"r²SCAN": 453.63, "RPBE": 453.66, "PBEsol": 453.66}, "shifts": [{"from": "the substrate's own line", "eV": {"r²SCAN": -0.09, "RPBE": -0.07, "PBEsol": -0.07}, "initial-state_part_in_r²SCAN_eV": 0.03, "final-state_part_in_r²SCAN_eV": -0.12}], "in_r²SCAN": {"bader_charge_without_and_with_the_hole_e": [0.25, -0.51], "correction_for_the_hole's_images_already_included_eV": 0.0}}, {"line": "Ti 2p3/2", "atom": "Ti6", "which_is": "surface Ti bonded to 9 Ti, and to S of the species", "atoms_like_it_with_itself": 1, "bond_lengths_ang": {"Ti": "2.70 to 3.39", "species S": [2.37]}, "height_over_the_clean_face's_outermost_heavy_atom_ang": -0.1, "binding_energy_eV": {"r²SCAN": 453.49, "RPBE": 453.53, "PBEsol": 453.53}, "shifts": [{"from": "the substrate's own line", "eV": {"r²SCAN": -0.23, "RPBE": -0.21, "PBEsol": -0.21}, "initial-state_part_in_r²SCAN_eV": -0.17, "final-state_part_in_r²SCAN_eV": -0.06}], "in_r²SCAN": {"bader_charge_without_and_with_the_hole_e": [-0.12, -0.64], "correction_for_the_hole's_images_already_included_eV": 0.0}}, {"line": "Ti 2p3/2", "atom": "Ti7", "which_is": "surface Ti bonded to 9 Ti, and to S of the species", "atoms_like_it_with_itself": 2, "bond_lengths_ang": {"Ti": "2.84 to 3.06", "species S": [2.71]}, "height_over_the_clean_face's_outermost_heavy_atom_ang": 0.2, "binding_energy_eV": {"r²SCAN": 453.82, "RPBE": 453.83, "PBEsol": 453.84}, "shifts": [{"from": "the substrate's own line", "eV": {"r²SCAN": 0.09, "RPBE": 0.1, "PBEsol": 0.11}, "initial-state_part_in_r²SCAN_eV": 0.3, "final-state_part_in_r²SCAN_eV": -0.21}], "in_r²SCAN": {"bader_charge_without_and_with_the_hole_e": [0.31, -0.31], "correction_for_the_hole's_images_already_included_eV": 0.0}}], "agreement_of_the_functionals": {"shifts_whose_sign_they_agree_on": 5, "shifts_whose_sign_they_disagree_on": 0, "other_shifts_within_0.1_eV_of_zero_in_one_or_more": 2, "their_mean_span": "0.09 eV, or 11% of the shifts' mean size"}, "clean_face's_top_atoms'_binding_energies_in_r²SCAN_eV": ["Ti bonded to 9 Ti, 0.0 Å deep: 453.67", "Ti bonded to 12 Ti, 2.2 Å deep: 453.67"], "structure": {"about": "In Å, with z along the outward normal. The atoms with lines are numbered, and the rest of the species and the slab's nearest atoms follow.", "cell_ang": [[11.71, 0.0, 0.0], [-5.855, 10.141, 0.0], [0.0, 0.0, 23.0]], "atoms": ["S1 0.00 0.00 0.00", "C2 -0.03 -0.07 1.85", "C3 -0.99 0.96 2.41", "Ti4 -1.71 0.05 -1.64", "Ti5 -4.45 -0.02 -1.57", "Ti6 1.69 0.00 -1.66", "Ti7 0.02 2.32 -1.39", "H -1.01 0.90 3.50", "H -0.70 1.97 2.12", "H -2.01 0.79 2.04", "H 1.00 0.10 2.16", "H -0.32 -1.09 2.10", "H -3.05 0.84 -0.51", "Ti 3.01 0.84 -3.86", "Ti -3.02 0.83 -3.89", "Ti -3.04 2.48 -1.60", "Ti -0.01 -2.33 -1.48", "Ti 4.45 -0.03 -1.58", "Ti -4.42 -1.69 -3.78", "Ti 1.48 -1.76 -3.79", "Ti -5.86 0.87 -3.79", "Ti 0.02 0.76 -3.76", "Ti -1.48 -1.75 -3.80", "Ti 2.99 2.54 -1.65", "Ti -1.42 3.23 -3.71", "Ti 1.39 3.28 -3.74", "Ti 2.96 -2.62 -1.61", "Ti -2.98 -2.60 -1.63", "Ti -5.87 -2.61 -1.57", "Ti -5.88 2.58 -1.61", "Ti -1.45 4.94 -1.57", "Ti 1.42 4.97 -1.57"]}, "run_times": ["the ground state of a slab in VASP, in PBEsol and then RPBE and then r²SCAN (73 atoms): 3,975 s on 16 vCPUs (Intel Xeon).", "a core hole of a slab in VASP, in PBEsol and then RPBE and then r²SCAN, 7 runs (73 atoms): 4,592 to 8,270 s each on 16 vCPUs (AMD EPYC, Intel Xeon)."]}